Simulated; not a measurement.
{"formula": "Ba2BiVO6", "space_group": "Cmc2_1", "property": "spontaneous polarisation and its reversal", "method": {"name": "r²SCAN, by the Berry phase along a path from a relaxed non-polar structure, at 0 K", "program": "The DFT code, with our own scripts for that structure, the path, the branch and the barrier", "known_error": "In our tests on 22 ferroelectric phases, the polarisation at 0 K was typically 28% from the one measured at finite temperature and usually too high, by half or more in all five with barriers under 5 meV per atom. At worst it was 6.6 times the measured one in SrBi₂Ta₂O₉ and 3.5 times in Sn₂P₂S₆, or 1.9 and 2.3 times other published values, which we took up only after seeing those misses. No measurement tests the barrier or the field."}, "notes": ["The polarisation is the change from the reference, a non-polar structure halfway to the reversed crystal, on the one branch that the Berry phase follows over 7 points of a path from there to the crystal, which are interpolated and not relaxed. It is the charge that this route carries, and one that moves other atoms, or turns whole molecules, can give another size or the opposite sign.", "The reference was relaxed with its symmetry held, and is given with its own axes, origin and order of sites.", "The ideal field comes from the path's steepest slope of the energy against the polarisation, with the whole crystal turning over at once. Real crystals switch at far lower fields, by moving the walls between domains, if they don't break down first.", "Of five far references that were found, DFT was given only the one that a learned potential, PET-OMat, chose after relaxing each itself. No value here is the potential's.", "References were sought only in the crystal's primitive cell. An antipolar order that needs a larger cell wasn't tried, and could lie far lower, even below the crystal.", "Where a cation has a lone pair, as Pb, Bi and Sn can, r²SCAN can greatly overstate the polar distortion, as it did in PbTiO₃ and Sn₂P₂S₆.", "The values leave out spin–orbit coupling.", "The remaining notes are on the crystal's structure and ground state.", "With spin–orbit coupling a gap in r²SCAN is usually too narrow, so it needn't be nearer the real one than the gap without."], "caution": "Some of these results are doubtful; see the notes after them.", "values": {"spontaneous_polarisation_μC_per_cm2": 11.2, "switching_barrier_upper_bound_meV_per_atom": 15.1, "polar_well_depth_upper_bound_meV_per_atom": 5.3, "ideal_switching_field_upper_bound_MV_per_cm": 50.2, "its_components_along_the_axes_μC_per_cm2": {"c": 11.2}, "quanta_between_branches_μC_per_cm2": {"c": 24.9}, "shifts_along_the_polarisation_Å": {"Ba": 0.2, "Bi": 0.33, "V": -0.08, "O1": -0.7, "O2": 0.26, "O3": 0.27, "O4": -0.05}, "reference_band_gap_eV": 3.17, "reference_energy_above_the_crystal_meV_per_atom": 5.3, "reference_structure": {"space_group": "P2_1/m", "cell": {"a": 7.364, "b": 5.893, "c": 8.327, "beta": 101.87}, "sites": [["Ba", "2e", 0.0584, 0.25, 0.3269], ["Ba", "2e", 0.6754, 0.25, 0.8929], ["Bi", "2e", 0.5891, 0.25, 0.4263], ["V", "2e", 0.1802, 0.25, 0.8361], ["O", "2e", 0.0155, 0.25, 0.655], ["O", "2e", 0.0766, 0.25, 0.0025], ["O", "4f", 0.3174, 0.0155, 0.8423], ["O", "4f", 0.3598, 0.0102, 0.3701]]}}, "structure": {"cell": {"a": 10.048, "b": 12.805, "c": 5.86}, "sites": [["Ba", "8b", 0.1977, 0.1117, 0], ["Bi", "4a", 0, 0.4232, 0.0227], ["V", "4a", 0, 0.1873, 0.4526], ["O", "4a", 0, 0.062, 0.3463], ["O", "4a", 0, 0.1909, 0.7442], ["O", "8b", 0.1338, 0.4943, 0.7621], ["O", "8b", 0.139, 0.2454, 0.3405]], "relaxed_in": "r²SCAN", "starting_structure": "a calculated one from the Open Quantum Materials Database"}, "ground_state": {"method": "r²SCAN", "program": "dft", "energy_above_hull_meV_per_atom": 44, "magnetic_order": "none"}, "notes_on_the_results": {"notes": ["The shifts of the crystal's sites run from the reference to the crystal, and are measured from the mean of the O atoms. The largest shift in any direction is 1.14 Å, of O.", "The path has a hump, 38% of the way from the crystal to the reference. It may be far smaller or absent on a better path, and another route could be easier. Without the hump, the barrier would be the reference's own height.", "The path has a gap at every point that was calculated.", "The search went on to far references, which take a large shear, or a shift of over 1.2 Å for some atom or 0.56 Å as a root mean square, but any that DFT was given couldn't be relaxed, or changed too far as it relaxed.", "The remaining notes are on the crystal's structure and ground state.", "Without spin–orbit coupling, a wide gap in r²SCAN of an oxide of Bi is typically within about 10% of the measured edge of absorption."]}, "run_times": {"this_property": ["r²SCAN relaxation, 4 runs (20 atoms, 24 k-points): from 8 s (2 steps) to 24 s (18 steps) on 16 vCPUs, summing to 60 s.", "r²SCAN single point, 2 runs (20 atoms, 120 k-points): 12 to 19 s each on 16 vCPUs (AMD EPYC).", "r²SCAN single point with band energies (20 atoms, 24 k-points, bands at 85 k-points): 17 s on 16 vCPUs (AMD EPYC).", "r²SCAN single point with band energies, 2 runs (20 atoms, 24 k-points): 19 s (bands at 10 k-points) and 21 s (bands at 21 k-points) on 4 vCPUs (Intel Xeon).", "r²SCAN single point with Berry-phase polarisation, 6 runs (20 atoms, 80 k-points): 10 to 16 s each on 16 vCPUs, summing to 75 s.", "r²SCAN single point with Berry-phase polarisation (20 atoms, 80 k-points): 22 s on 4 vCPUs (AMD EPYC).", "The learned potential PET-OMat, screening of polarisation-switching paths (20 atoms, 5 paths): 31 s on 4 vCPUs (Intel Xeon).", "Together these used 55 vCPU-minutes."]}}